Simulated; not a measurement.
{"formula": "Si", "space_group": "C2/m", "property": "phonon spectrum", "method": {"name": "harmonic phonons by finite displacements in r²SCAN", "program": "The DFT code for the forces and phonopy 4.13 for the interpolation, with our own scripts for the force constants and sums", "known_error": "In our tests of r²SCAN on insulators without moments, the highest optical frequency at Γ, without any longitudinal shift, was typically 1.3% from the measured one (91 crystals) and the entropy at 298 K 1.2% (62), with nine in ten within about 6 and 4%, but one soft polar mode was 30% too low."}, "notes": ["The force constants are from frozen waves at 6 distinct wavevectors, on a superlattice that is at least 7 Å across.", "On a superlattice under 10 Å across the displacements may be off by 5% or more, since it has few of the long waves on which they rest.", "The sums over the modes are given whether or not the crystal survives to each temperature, and leave out anharmonicity and thermal expansion.", "An element's Born charges are left out, though with three or more atoms in the cell they can raise longitudinal modes near Γ.", "An instability between the calculated wavevectors could be missed, as could a weak one to a uniform strain.", "The Debye temperature is that of a Debye spectrum with the same mean frequency, and can lie far from the usual one, which rests on the sound waves.", "The dispersion's lines are in the reciprocal axes of the conventional cell, and run from Γ up to the wave that doubles the primitive cell. A point with * is interpolated, which is least sure for the lowest branches, and can make a real mode imaginary. On a superlattice under 10 Å across, a low mode with * can be off by half or more, as one was in our test of HfVGe.", "Wavevectors q are in the reciprocal axes of the conventional cell."], "caution": "The crystal's structure or ground state is in some doubt; see the notes after the results.", "structure": {"cell": {"a": 13.846, "b": 3.847, "c": 6.338, "beta": 96.8}, "sites": [["Si", "4i", 0.0556, 0, 0.3743], ["Si", "4i", 0.2128, 0, 0.5575], ["Si", "4i", 0.273, 0, 0.9146], ["Si", "4i", 0.441, 0, 0.8465]], "relaxed_in": "r²SCAN", "starting_structure": "a calculated one from the Alexandria database"}, "values": {"has_imaginary_modes": false, "highest_frequency_cm-1": 542, "optical_frequencies_at_gamma_cm-1": [102, 118, 139, 148, 190, 202, 304, 345, 348, 384, 410, 420, 442, 468, 468, 488, 490, 500, 509, 523, 542], "frequencies_at_zone_boundary_cm-1": {"q = (1, 0, 0)": [74, 99, 108, 115, 116, 148, 161, 191, 196, 228, 352, 365, 377, 398, 443, 444, 453, 473, 483, 484, 501, 517, 519, 536], "q = (1, 0, 1/2)": [98, 108, 109, 119, 126, 146, 186, 193, 237, 276, 300, 317, 382, 406, 451, 453, 456, 458, 481, 485, 502, 509, 513, 537], "q = (0, 0, 1/2)": [106, 106, 112, 123, 127, 142, 179, 188, 204, 242, 326, 354, 373, 391, 453, 457, 459, 460, 478, 485, 498, 510, 517, 535], "q = (1/2, 1/2, 1/2)": [114, 134, 140, 154, 176, 186, 191, 198, 322, 341, 343, 358, 380, 397, 403, 403, 436, 439, 469, 472, 473, 493, 516, 522], "q = (1/2, 1/2, 0)": [140, 155, 159, 180, 191, 192, 204, 205, 280, 294, 338, 368, 374, 394, 408, 409, 436, 437, 456, 463, 470, 486, 519, 525]}, "dispersion_cm-1": {"(ζ, 0, 0)": {"ζ = 0": [0, 0, 0, 102, 118, 139, 148, 190, 202, 304, 345, 348, 384, 410, 420, 442, 468, 468, 488, 490, 500, 509, 523, 542], "ζ = 1/4*": [26, 30, 50, 101, 121, 137, 148, 190, 201, 294, 343, 356, 382, 409, 423, 443, 467, 468, 486, 489, 500, 510, 522, 541], "ζ = 1/2*": [50, 58, 96, 102, 127, 131, 148, 190, 198, 271, 345, 367, 377, 405, 429, 443, 464, 470, 484, 488, 501, 513, 521, 539], "ζ = 3/4*": [68, 84, 104, 119, 123, 144, 148, 192, 194, 244, 349, 369, 374, 401, 437, 444, 458, 472, 483, 486, 501, 516, 520, 537], "ζ = 1": [74, 99, 108, 115, 116, 148, 161, 191, 196, 228, 352, 365, 377, 398, 443, 444, 453, 473, 483, 484, 501, 517, 519, 536]}, "(0, ζ, 0)": {"ζ = 0": [0, 0, 0, 102, 118, 139, 148, 190, 202, 304, 345, 348, 384, 410, 420, 442, 468, 468, 488, 490, 500, 509, 523, 542], "ζ = 1/4*": [85, 94, 135, 154, 168, 178, 192, 199, 202, 317, 332, 352, 371, 394, 401, 438, 457, 464, 476, 478, 482, 497, 520, 534], "ζ = 1/2*": [142, 153, 158, 179, 188, 200, 201, 205, 272, 310, 331, 367, 374, 394, 406, 410, 436, 437, 458, 461, 468, 487, 518, 526], "ζ = 3/4*": [116, 120, 131, 145, 183, 183, 194, 213, 234, 259, 335, 343, 372, 379, 430, 436, 456, 459, 471, 472, 485, 501, 525, 528], "ζ = 1": [74, 99, 108, 115, 116, 148, 161, 191, 196, 228, 352, 365, 377, 398, 443, 444, 453, 473, 483, 484, 501, 517, 519, 536]}, "(0, 0, ζ)": {"ζ = 0": [0, 0, 0, 102, 118, 139, 148, 190, 202, 304, 345, 348, 384, 410, 420, 442, 468, 468, 488, 490, 500, 509, 523, 542], "ζ = 1/8*": [32, 34, 58, 104, 121, 139, 146, 189, 201, 306, 328, 355, 381, 408, 425, 444, 467, 470, 482, 488, 504, 508, 521, 541], "ζ = 1/4*": [64, 65, 109, 112, 128, 138, 143, 186, 198, 300, 314, 358, 376, 402, 435, 447, 466, 472, 477, 484, 504, 511, 516, 539], "ζ = 3/8*": [91, 91, 114, 126, 132, 142, 164, 184, 195, 267, 322, 356, 373, 395, 446, 452, 463, 464, 480, 482, 500, 512, 515, 536], "ζ = 1/2": [106, 106, 112, 123, 127, 142, 179, 188, 204, 242, 326, 354, 373, 391, 453, 457, 459, 460, 478, 485, 498, 510, 517, 535]}}, "density_of_states": {"bin_width_cm-1": 40, "percent_of_modes": [0, 1, 5, 12, 13, 4, 2, 5, 7, 9, 8, 17, 13, 5]}, "mean_frequency_cm-1": 331, "debye_temperature_of_the_mean_frequency_K": 635, "widest_gap_cm-1": 0, "zero_point_energy_meV_per_atom": 61.6, "vibrational_free_energy_meV_per_atom": {"50 K": 61, "100 K": 60, "200 K": 52, "298 K": 36, "600 K": -51, "1000 K": -222}, "vibrational_entropy_J_per_K_mol_atoms": {"50 K": 0.9, "100 K": 4.2, "200 K": 12.1, "298 K": 19.3, "600 K": 34.6, "1000 K": 46.9}, "isochoric_heat_capacity_J_per_K_mol_atoms": {"50 K": 2.4, "100 K": 7.5, "200 K": 15.7, "298 K": 19.8, "600 K": 23.5, "1000 K": 24.4}, "isochoric_specific_heat_at_298_K_J_per_g_K": 0.705, "mean_on_site_force_constant_N_per_m": {"Si": 216}, "rms_displacement_along_one_axis_at_298_K_Å": {"Si": 0.082}, "rms_displacement_along_one_axis_at_0_K_Å": {"Si": 0.049}, "rms_displacement_by_axis_at_298_K_Å": {"Si": {"a": 0.082, "b": 0.084, "c": 0.081}}}, "measured": ["Measured on Si (3-layer polytype, Fd-3m): Debye temperature 625 K (calorimetric, fitted where Cm = half of 3R).", "Measured on Si (Fd-3m): Debye temperature 658 K (value at 0 K).", "Measured on Si (phase not stated): Debye temperature 645 K (listed as high-temperature value).", "Measured on Si (Fd-3m): heat capacity 20 J/(mol K) (at STP).", "Measured on Si (Fd-3m): heat capacity 19.9 J/(mol K) (300 K, crystalline).", "Measured on Si (Fd-3m): heat capacity 19.7 J/(mol K), or 19.7 J/(K·mol of atoms) (298 K).", "Measured on Si (diamond cubic, Fd-3m): highest zone-centre phonon 520 cm⁻¹ (single crystal, micro-Raman).", "Measured on Si (diamond, Fd-3m): highest zone-centre phonon 520.2 cm⁻¹ (single crystal, 298 K, Raman scattering).", "Measured on Si (Fd-3m): standard entropy 18.7 J/(mol K) (298.2 K, heat capacity integration).", "Measured on Si (Fd-3m): standard entropy 18.8 J/(mol K) (298.15 K, evaluated compilation).", "Measured on Si (Fd-3m): standard entropy 18.83 J/(mol K) (298.15 K)."], "ground_state": {"method": "r²SCAN", "program": "dft", "energy_above_hull_meV_per_atom": 82, "magnetic_order": "none"}, "notes_on_the_results": {"notes": ["The zone's boundary is listed only where a wave doubles the cell. The softest mode there moves the atoms mostly along b.", "The spectrum has no gap wider than 6 cm⁻¹.", "The remaining notes are on the crystal's structure and ground state.", "Another structure of this formula, a measured one (COD 4104917) in space group Fd-3m, lies 82 meV per atom below the crystal.", "In r²SCAN, a gap as narrow as this crystal's is often half the real one, or less."]}, "run_times": {"this_property": ["r²SCAN single point (8 atoms, 384 k-points): 14 s on 4 vCPUs (AMD EPYC).", "r²SCAN single point, 64 runs: from 6 s (8 atoms, 384 k-points) to 26 s (16 atoms, 192 k-points) on 16 vCPUs (AMD EPYC), summing to 16 min.", "phonopy, phonon spectrum and thermal properties from given force constants (8 atoms): 2 s on 4 vCPUs (AMD EPYC).", "phonopy, phonon density of states from given force constants (8 atoms): 2 s on 4 vCPUs (AMD EPYC).", "phonopy, phonon dispersion from given force constants (8 atoms): 2 s on 4 vCPUs (AMD EPYC).", "Together these used 4.2 vCPU-hours."]}}